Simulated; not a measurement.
{"formula": "Zr9Mo4Ni", "space_group": "P6_3/mmc", "property": "plasma frequency and Fermi velocity", "method": {"name": "r²SCAN", "program": "The DFT code and BoltzTraP2 26.3.1", "known_error": "In our tests on 28 metals, its plasma frequencies missed the measured ones by 13% in the median and were mostly too high, most of all in the magnets Fe and FeSn, at 1.7 and 2.6 times the measured."}, "notes": ["BoltzTraP2 interpolated the bands from 1547 irreducible k-points. The sums over the Fermi surface are at 300 K, without spin–orbit coupling. The plasma frequency is Drude's, unscreened. All electrons are taken to have one mean free path λ, which isn't calculated. Correlations that make electrons heavier are left out."], "structure": {"cell": {"a": 8.805, "c": 8.419}, "sites": [["Zr", "6h", 0.5424, 0.0848, 0.25], ["Zr", "12k", 0.1996, 0.3992, 0.0573], ["Mo", "2a", 0, 0, 0], ["Mo", "6h", 0.8901, 0.7802, 0.25], ["Ni", "2c", "1/3", "2/3", 0.25]], "relaxed_in": "r²SCAN", "starting_structure": "a calculated one from the Materials Project"}, "values": {"plasma_frequency_eV": 1.91, "rms_fermi_velocity_1e5_m_per_s": 1.72, "resistivity_times_mean_free_path_1e-16_ohm_m2": 26.3, "lowest_plasma_frequency_eV": 1.79, "highest_plasma_frequency_eV": 2.13, "resistivity_times_mean_free_path_along_best_axis_1e-16_ohm_m2": 22.0, "resistivity_times_mean_free_path_along_worst_axis_1e-16_ohm_m2": 29.3}, "ground_state": {"method": "r²SCAN", "program": "dft", "energy_above_hull_meV_per_atom": 0, "magnetic_order": "none"}, "notes_on_the_results": {"notes": ["The plasma frequency is 1.79 eV in the ab plane and 2.13 along c, with a root mean square of 1.91. On their own k-mesh, these sums have 0.95 states per eV and atom at the Fermi level.", "The resistivity times λ is 29.3 × 10⁻¹⁶ Ω m² in the ab plane and 22.0 along c, with a harmonic mean of 26.3."]}, "run_times": {"this_property": ["r²SCAN single point with band energies, 14 runs (28 atoms, 5×5×5 k-mesh): from 19 s (bands at 24 k-points) to 2.6 min (bands at 515 k-points) on 16 vCPUs, summing to 22 min.", "BoltzTraP2, band interpolation and Boltzmann transport, 6 runs (28 atoms): from 4 s (16 bands, 24 irreducible k-points) to 28 s (17 bands, 1,547 irreducible k-points) on 4 vCPUs (AMD EPYC), summing to 56 s.", "Together these used 6.0 vCPU-hours."]}}